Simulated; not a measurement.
{"formula": "LiAc2NpS6", "space_group": "P2_1/c", "property": "orbital make-up of the electronic states", "method": {"name": "r²SCAN, with Löwdin's projections of the states", "program": "our DFT code", "known_error": "In our tests on 61 crystals, our DFT code and VASP agreed within 0.05 eV on a centre and 1 point on a share nine times in ten, but another choice of orbitals often changes a share by 10 to 60% of itself, and typically moves a centre by 0.1 eV, or by 0.3 for an early metal's d and 0.7 for a metal's p."}, "notes": ["Our DFT code projects the states on free atoms' orbitals, made orthogonal by Löwdin's method, and our own script averages over energy, so counts and shares are approximate.", "A shell's centre is the mean energy of the middle 80% of its filled states, over all its element's atoms, and its marks are the means around their 10% and 90% points. Its count includes its share of the bonds, so a formally empty shell has one too.", "In reality the 5f states of Np are much changed by spin–orbit coupling and by correlation, which are left out, so their figures are only a rough guide.", "The shares of the highest filled and the lowest empty state are means over any states that are degenerate with them. Those within 0.3 eV can differ, since a flatter band nearby can outweigh that state.", "The rest of the states lies in shells that aren't named, such as most elements' outer s, or in no orbital, as between the atoms. Most metals' empty p shells aren't projected on, so their neighbours' counts and shares take in part of that weight.", "The d shells of Ac and Np are wide enough to take in part of the neighbours' states, so their weight in the filled states can be too high.", "The f shell of Ac is empty in the free atom, so its count is mixed in from other states, and its weight in the filled states depends much on the projection.", "r²SCAN puts the empty f levels of Ac too low, so their share of the lowest empty states can be too high.", "The remaining notes are on the crystal's structure and ground state.", "A partly filled 5f shell has several states in r²SCAN, and a calculation can end in one that is up to 0.1 eV per atom above the lowest, with another gap and another ranking of the magnetic orders.", "The ground state's moments on neptunium are the spins alone, without the orbital moments that spin–orbit coupling brings. The real moments on neptunium, and their order, may be quite different, or they may vanish.", "r²SCAN puts the filled 5f levels of neptunium too high and the empty ones too low, so the real gap may be much wider than r²SCAN's.", "With spin–orbit coupling a gap in r²SCAN is usually too narrow, so it needn't be nearer the real one than the gap without.", "r²SCAN can choose the wrong magnetic order, or give one to a crystal that really has none."], "structure": {"cell": {"a": 6.775, "b": 7.518, "c": 11.72, "beta": 124}, "sites": [["Li", "2a", 0, 0, 0], ["Ac", "4e", 0.2191, 0.0912, 0.7497], ["Np", "2d", 0.5, 0, 0.5], ["S", "4e", 0.1347, 0.1837, 0.4493], ["S", "4e", 0.2681, 0.6962, 0.4457], ["S", "4e", 0.3528, 0.0266, 0.2459]], "relaxed_in": "r²SCAN", "starting_structure": "a calculated one from the Alexandria database"}, "values": {"filled_shells": {"Ac 6d": {"electrons_per_atom": 1.7, "centre_eV": null, "lower_mark_eV": null, "upper_mark_eV": -1.2}, "Ac 5f": {"electrons_per_atom": 0.5, "centre_eV": -3.09, "lower_mark_eV": -11.3, "upper_mark_eV": -0.8}, "Np 6d": {"electrons_per_atom": 2.6, "centre_eV": null, "lower_mark_eV": null, "upper_mark_eV": -1.7}, "Np 5f": {"electrons_per_atom": 3.9, "centre_eV": -0.92, "lower_mark_eV": -2.1, "upper_mark_eV": 0.0}, "S 3p": {"electrons_per_atom": 4.6, "centre_eV": -1.91, "lower_mark_eV": -3.3, "upper_mark_eV": -0.7}}, "shares_within_0.3_eV_of_the_valence_band_top_percent": {"Np 5f": 69, "S 3p": 26, "Ac 6d": 2, "Ac 5f": 1, "the rest": 1}, "shares_within_0.3_eV_of_the_conduction_band_bottom_percent": {"Np 5f": 62, "S 3p": 29, "Ac 6d": 3, "Ac 5f": 2, "the rest": 3}, "shares_of_the_highest_filled_state_percent": {"Np 5f": 69, "S 3p": 25, "Ac 6d": 3, "Ac 5f": 1, "the rest": 1}, "shares_of_the_lowest_empty_state_percent": {"Np 5f": 55, "S 3p": 32, "Ac 6d": 5, "Ac 5f": 3, "the rest": 4}}, "ground_state": {"method": "r²SCAN", "program": "our DFT code", "energy_above_hull_meV_per_atom": 66, "magnetic_order": "antiferromagnetic"}, "notes_on_the_results": {"notes": ["Part of Ac 6d lies far down, among the s bands, which pull its lower mark down to −11.5 eV, and can pull its centre too, which comes out at −3.65 eV, so neither is given as a value.", "Part of Np 6d lies far down, among the s bands, which pull its lower mark down to −11.9 eV, and can pull its centre too, which comes out at −4.40 eV, so neither is given as a value.", "Energies are from the valence-band top, and states are counted down to −12 eV, or −17 for Ac 6d, Np 6d and S 3p. A shell may have gaps between its marks, so its centre is a mean and needn't be a level. Weight in a distant band can pull a mark far out, and the centre too."]}, "run_times": {"this_property": ["Our DFT code, r²SCAN single point with density of states (20 atoms, 60 k-points, 384-point k-mesh for the density of states, spin-polarised): 7.4 min on 16 vCPUs (Intel Xeon)."]}}